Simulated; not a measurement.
{"formula": "K3Li2ScF9", "space_group": "P-3m1", "property": "magnetocrystalline anisotropy and orbital moments", "method": {"name": "r²SCAN with spin–orbit coupling, by second variation with a local stand-in for r²SCAN's exchange–correlation kernel in the spins' response", "program": "dft", "known_error": "On 20 ferromagnetic metals in our tests, given their measured structures and orders, it had the measured easy direction for 15 and the anisotropy constant within a factor of two for 10, but another order can reverse its sign."}, "notes": ["These values belong to the calculated collinear order, which may well not be the real one, and another order would have others.", "The finest k-mesh has 1,944 points, with 114 empty bands and a smearing of 0.1 eV.", "An element's sites are numbered as they come in the structure.", "The remaining notes are on the crystal's structure and ground state.", "r²SCAN can give a metal moments that are too large, or that the real one lacks, and can choose the wrong order."], "caution": "The crystal's structure or ground state is in some doubt; see the notes after the results.", "values": {"anisotropy_constant_MJ_per_m3": null}, "structure": {"cell": {"a": 5.626, "c": 7.172}, "sites": [["K", "1a", 0, 0, 0], ["K", "2d", "1/3", "2/3", 0.3161], ["Li", "2d", "1/3", "2/3", 0.8149], ["Sc", "1b", 0, 0, 0.5], ["F", "3e", 0.5, 0, 0], ["F", "6i", 0.1666, 0.8334, 0.6637]], "relaxed_in": "r²SCAN", "starting_structure": "a calculated one from the Alexandria database"}, "ground_state": {"method": "r²SCAN", "program": "dft", "energy_above_hull_meV_per_atom": 34, "magnetic_order": "ferromagnetic", "kind_of_order_is_decided_in_this_method": false}, "notes_on_the_results": {"notes": ["None of the figures below is given as a value, since it is an oxide or a halide that comes out as a metal, which is often false and then spoils the anisotropy.", "Spin–orbit coupling is added to the collinear state by second variation. In r²SCAN the spin moments within atomic spheres are F1 0.33 μB. The net spin moment gives μ₀M = 0.06 T.", "The easy axis comes out as c. Spins at right angles to it, along a, cost 0.043 meV per magnetic atom more, so K = 0.105 MJ/m³, to within about 0.009 from the k-points and their smearing.", "Orbital moments within atomic spheres, in second variation, with the spins along c and then along a, and positive where parallel to the atom's spin: F1 0.013 and 0.005 μB.", "The remaining notes are on the crystal's structure and ground state.", "The magnetic order is undecided, since the lowest states are too close to rank with confidence.", "The ground state's Fermi level lies about 0.2 eV below a gap of about 7.2 eV, with 1 hole between them for every 15 atoms. The crystal's carriers and moments are those of holes in its anions' p bands. A functional without exact exchange spreads such holes too far, and so can a hybrid on the same symmetric structure. A real crystal would probably trap them, on single anions or in bonds between two, and not be a magnetic metal."]}, "run_times": {"this_property": ["r²SCAN single point with force-theorem magnetic anisotropy, 2 runs (15 atoms, 243 k-points, spin-polarised): 33 s and 2.2 min (1,944-point k-mesh for the non-self-consistent bands) on 16 vCPUs (Intel Xeon).", "pymatgen, Ewald sums of magnetic dipoles: 2 s on 4 vCPUs (AMD EPYC).", "Together these used 44 vCPU-minutes."]}}